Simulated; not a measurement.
{"film": "amorphous In–Ga–Zn oxide (In:Ga:Zn = 4:2:3)", "defect": "one added H", "method": "Plane-wave PAW DFT in VASP 6.6.1, with the potentials In_d, Ga_d_GW, Zn, O and H, at 450 eV, in a periodic amorphous cell of about 72 metal atoms, made self-consistent at the one k-point (¼, ¼, ¼). Each run begins with a rough one in PBEsol, which in a charged cell gives a BRMIX warning, as it starts from neutral atoms. Every run is a single point at a structure that r²SCAN relaxed in our DFT code, in a cell that a learned potential had quenched. A defect's structure is a minimum from a search about one site. It needn't be the lowest there, nor its charge the stable one. The cell has one defect for about 100 O, and a uniform background cancels any charge. Its O are matched to the perfect film's by the least movement, which also names any vacant site, and a distance from the defect is from the nearest of that site and its H. r²SCAN and LAK are meta-GGAs, and HSE06 is a screened hybrid. A shift is a core electron's binding energy, as XPS sees it, less its element's mean in the perfect cell. An initial-state shift has no hole, and is that of the depth of r²SCAN's 1s level, for the metals too. A shift with the hole comes from the cost in total energy of taking an electron from one atom's O 1s, In 3d, Ga 2p or Zn 2p shell and out of the cell, while the valence electrons relax, without spin, and the atoms and the other core electrons are held. That cost less the 1s level's depth is set against its mean over eight O, or two atoms of that metal, drawn at random from the perfect cell, and the difference is added to the initial-state shift. A defect's cell is aligned with the perfect one on the levels of the half of the atoms that lie furthest from the defect. The atoms described are any hydroxyl's O, the nearest metal to any H on metal and, where electrons are trapped, the nearby metal or pair of metals whose spheres gain most s electrons in r²SCAN. Beside an H, those must also match the metals that hold the electrons in our DFT code. If that leaves no O or no metal, the most changed one is added, which is that within 4 Å whose 1s level the defect moves most, up or down. In, Ga and Zn count as bonded to O within 2.65, 2.35 and 2.5 Å, and to H within 2.45, 2.2 and 2.25, and H to O within 1.3.", "film's_making": "The film is modelled by 6 cubic, periodic and stoichiometric cells of 168 atoms, with no surface and no hydrogen of their own. A learned potential cooled each from a melt, at 10 K/ps from 1,900 to 700 K, at no pressure. 2 more of this film's cells were dropped for beginning to crystallise. r²SCAN relaxed the cells to zero pressure, though a cube keeps a shear stress of about 1 GPa, and aged them: it put a vacancy (neutral, and +2) or a proton at each O, or a hydride beside each metal atom, relaxed, undid that and relaxed again, and kept any form that was over 0.04 eV lower with no O–O or metal–metal bond. A wider search can still find lower ones. A sputtered or ALD film isn't made so, and its structure may differ.", "known_errors": "An initial-state shift can have the wrong sign beside a defect: in our first 450 or so defects, r²SCAN's hole added 0.4 to 1.0 eV at a hydroxyl, and took 0.3 to 1.0 eV from a metal with trapped electrons, 0.2 ± 0.1 from a hydride's metal and 0.1 ± 0.2 from an O beside a vacancy. Beside a charged defect that was alone, with no free carriers, the shifts would be roughly 0.2 eV higher for each positive charge and lower for each negative one, which can be 100% of them, and that isn't added. The few drawn atoms leave the zero of the shifts with a hole unsure by about 0.04 eV, or 8% of a shift of 0.5 eV. In five defects' cells, a cutoff of 600 eV or four k-points moved r²SCAN's shifts by at most 0.01 eV, or 2% of their mean size. Between gases, such shifts were within about 5% of those of PySCF with all electrons, though each metal had only two or three gases. No larger cell was tried, and no second code has repeated a film.", "lab_check": "Against hydroxyls' measured O 1s shifts in eight crystalline hydroxides and oxyhydroxides, r²SCAN's were 14% (0.16 eV) off on average, mostly too small, which passes our bar of 25%. LAK's and HSE06's were 12% off. In amorphous InGaZnO₄, ZnGa₂O₄ and ZnAl₂O₄, seven separations of O 1s from a metal's line, less the same in that metal's own oxide, were 92% (0.23 eV) off in r²SCAN, which misses that bar, though the sources themselves scatter by 0.1 to 0.3 eV. The shifts of metal–metal bonds in GaSe and InSe had the right sign and were 33% too small, but are too few for a test. No shift at a vacancy or a hydride was checked.", "series": "XPS shifts: added H atoms in amorphous In–Ga–Zn oxide (In:Ga:Zn = 4:2:3)", "cell": {"name": "cell 1, site 121", "atoms_with_no_defect": "In32 Ga16 Zn24 O96", "side_Å": 12.83, "film's_density_g/cm³": 6.04}, "charge": "+1", "hydrogen_is": "a hydroxyl", "atoms_within_4_Å_of_the_defect_or_described_below,_by_their_numbers_in_this_cell,_xyz_in_Å": "H 168: 0.00 0.00 0.00; O 158: -0.89 0.20 0.39; O 124: 1.44 -0.14 -0.85; Zn 66: -1.55 1.13 -1.28; Zn 49: -0.33 1.47 1.90; In 15: 1.98 -1.72 0.76; In 20: -1.80 -1.54 1.58; O 97: 0.30 -2.15 1.86; Ga 37: 1.09 -1.18 -2.41; O 116: -0.13 2.35 -1.72; Ga 44: 2.92 0.91 -0.41; O 166: 1.36 -2.77 -0.91; O 164: 0.74 2.95 1.17; O 76: 0.81 0.59 3.14; O 136: 3.08 0.08 1.30; O 121: -0.53 -2.19 -2.49; O 161: -2.19 -2.67 -0.19; Ga 45: 0.27 3.68 -0.51; O 135: -2.20 0.42 -3.04; O 98: -3.13 2.10 -0.60; In 12: -0.52 -3.74 -0.81; O 96: -3.56 -0.32 1.50; O 100: 0.77 0.03 -3.86; O 95: -2.04 1.83 2.84", "about_this_form": ["This form is a minimum in r²SCAN, but not in HSE06. Relaxing it in HSE06 in our DFT code led to another structure, with a move of 0.6 Å. All values here, HSE06's included, are at r²SCAN's structure.", "The film doesn't go back once this defect is undone, so its changes include a lasting rearrangement."], "atoms": [{"line": "O 1s of atom 158", "is": "a hydroxyl's O", "neighbours_(and_how_many_O_each_metal_has)": "Zn at 2.02 Å (4 O), Zn at 2.05 Å (4 O), In at 2.30 Å (6 O); H at 0.993 Å", "from_the_defect_Å": 0.99, "in_the_perfect_film": "Zn at 1.93 Å (4 O), Zn at 2.01 Å (4 O), In at 2.17 Å (6 O), In at 2.24 Å (6 O)", "moved_from_there_Å": 0.22, "initial-state_shift_in_r²SCAN_eV": 0.85, "of_which_the_change_from_the_perfect_film_eV": 0.82, "shift_with_the_hole_eV": {"r²SCAN": 1.49, "LAK": 1.62, "HSE06": 1.5}}, {"line": "In 3d of atom 15", "is": "the most changed metal within 4 Å", "neighbours": "O at 2.05, 2.07, 2.14, 2.17 and 2.32 Å; nearest metal Ga at 3.02 Å", "from_the_defect_Å": 2.72, "in_the_perfect_film": "O at 2.04, 2.15, 2.17, 2.17, 2.21 and 2.49 Å; nearest metal Ga at 2.92 Å", "moved_from_there_Å": 1.19, "initial-state_shift_in_r²SCAN_eV": 0.34, "of_which_the_change_from_the_perfect_film_eV": 0.33, "shift_with_the_hole_eV": {"r²SCAN": 0.31, "LAK": 0.31, "HSE06": 0.35}}], "other_atoms_within_4_Å": {"columns": "the atom (and its neighbours), its distance from the defect in Å, its initial-state shift in r²SCAN, and the change in that from the perfect film, in eV", "rows": ["O 124 (InGa2) 1.68 0.42 0.32", "Zn 66 (4 O) 2.30 0.12 -0.23", "Zn 49 (4 O) 2.42 -0.13 -0.08", "In 20 (6 O) 2.85 0.07 0.19", "O 97 (In3Zn) 2.85 0.04 0.38", "Ga 37 (5 O) 2.90 0.44 0.17", "O 116 (InGaZn) 2.92 -0.12 0.01", "Ga 44 (4 O) 3.08 0.32 0.28", "O 166 (In2GaZn) 3.22 0.16 0.03", "O 164 (GaZn3) 3.26 0.19 -0.05", "O 76 (GaZn2, was InGaZn2) 3.30 -0.50 -0.38", "O 136 (In2Ga2) 3.34 0.69 0.13", "O 121 (In2Ga2) 3.36 0.41 0.04", "O 161 (In3) 3.46 0.01 0.09", "Ga 45 (4 O) 3.72 -0.39 -0.05", "O 135 (InGaZn2) 3.77 0.23 -0.23", "O 98 (In2Zn2) 3.82 0.29 -0.02", "In 12 (5 O) 3.86 0.09 0.03", "O 96 (In2Zn) 3.88 0.10 0.00", "O 100 (InGaZn) 3.94 -0.24 0.05", "O 95 (InZn3) 3.94 0.25 -0.09"]}, "initial-state_shifts_in_r²SCAN_of_the_cell's_95_O_other_than_a_hydroxyl's": {"mean_change_from_the_perfect_film_of_the_14_within_4_Å_eV": 0.02, "greatest_eV": {"here": 0.69, "at_the_same_sites_in_the_perfect_film": 0.69}, "number_over_+0.8_eV": {"here": 0, "at_the_same_sites_in_the_perfect_film": 0}}, "rough_addition_to_the_shifts_beside_the_defect_if_it_were_alone,_with_no_background_or_free_carriers,_as_a_point_charge_in_the_film's_calculated_static_permittivity_eV": 0.2, "mean_seconds_for_one_hole_on_16_vCPUs,_with_the_last_two_starting_from_r²SCAN's_orbitals": {"the start in PBEsol": 260, "r²SCAN": 460, "LAK": 571, "HSE06": 3324}, "run_times": ["r²SCAN ground state, with core levels and field gradients, in VASP, 2 runs (168 to 169 atoms): 425 to 974 s each on 16 vCPUs (Intel Xeon).", "single points with a core hole in r²SCAN, then LAK, then HSE06, in VASP, 2 runs (169 atoms): 4,144 to 5,089 s each on 16 vCPUs (AMD EPYC).", "LAK ground state, with core levels and field gradients, in VASP (169 atoms): 757 s on 16 vCPUs (Intel Xeon).", "HSE06 ground state, with core levels and field gradients, in VASP (169 atoms): 3,129 s on 16 vCPUs (Intel Xeon)."]}